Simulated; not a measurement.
{"fragment": "CH3CCHC(CH2)O", "formula": "C5H6O", "face": "Ni₂Al₃(10-11)", "about": "Part of a network of reactions for the thermal atomic layer deposition of Ni2Al3 on itself. The slab was cut from the crystal at rev-vdW-DF2's lattice (a = 4.023, c = 4.895 Å), and is 8.5 Å thick, with its lowest 56% of atoms held and Al outermost. In rev-vdW-DF2 it had the lowest surface energy of 27 endings of 9 low-index faces that aren't polar, each in its smallest cell, at chemical potentials midway between those of the film's equilibria with its two neighbouring solids. In rev-vdW-DF2's tests of this slab with Cl, CO and an adatom, a finer k-mesh than the energies' moved an energy of adsorption by up to 0.01 eV (0.9%), a wider cell (where the site was the same) by 0.01 eV (0.9%), and more held layers by 0.04 eV (2.9%), where the percentages are of those energies' mean size.", "method": "Plane-wave PAW DFT. rev-vdW-DF2 made the structures and vibrations, from starts that learned potentials proposed, and r²SCAN+rVV10, optB88-vdW and RPBE are single points on those structures. optB88-vdW is close kin to rev-vdW-DF2, so their agreement shows little, and RPBE has no dispersion, so it binds large fragments too weakly. A star marks what is adsorbed. Each fragment is alone in its cell on a clean face, where a film that grows is crowded and rough. Energies are electronic, with no zero-point energy unless they say so. The slab is Al60Ni30, with its lowest 50 atoms held, in a cell of 1.21 nm² by 25 Å, with a dipole correction. Its k-mesh is 2×2 shifted for structures and 3×3 for energies, which are extrapolated from a Gaussian smearing of 0.2 eV. Each energy had a search for lower electronic states. rev-vdW-DF2's also tested for a magnet, and the other methods have spin only where it found one. Free molecules and solids were relaxed in rev-vdW-DF2 too, in cells and meshes of their own, and each method has one cutoff for them and the slab. Atoms count as bonded within 1.22 times the sum of their covalent radii plus 0.1 Å, and hollows of different stacking aren't told apart. Wavenumbers are with the slab held still, so by the reduced mass the stretch of a bond to one of its atoms is too low, by up to about half where that atom is much the lighter.", "search": "The learned potential PET-MAD relaxed 112 starts, which were made by docking it at random sites. It then tried 96 changes to the lowest. Another learned potential relaxed 144 more starts. DFT relaxed 5 of the proposed structures.", "known_errors": ["Against 9 binding energies of H, O and small molecules on Ru, Rh and Ir, derived from measurements, the mean absolute error was 0.33 eV (29% of the mean size) in rev-vdW-DF2, 0.49 (43%) in r²SCAN+rVV10, 0.33 (29%) in optB88-vdW and 0.29 (25%) in RPBE. In rev-vdW-DF2, all of them were too strong. RPBE's error is mostly that of NH₃ and two alkanes, which it binds too weakly or not at all. In rev-vdW-DF2, 7 differences between them of over 0.2 eV (0.61 on average) were 25% off, and 100% had the right sign. So rev-vdW-DF2 missed our pass mark (0.2 eV and 25%, with differences under 50% off and 85% right in sign). Trends between faces are barely tested. No measured case had a halogen, a precursor or a large ligand, or was on Mo or a compound.", "A random 75 early fragments were searched again, about three times as hard and from another seed. In rev-vdW-DF2 that found a state over 0.1 eV lower (3% of a mean formation energy) in 6 of them, by at most 0.8 eV. The larger ones among them had had about 50 to 65 starts on PET-MAD, where later ones have 112."], "first_starts_that_became_something_else_on_PET-MAD": {"CH3CCHCCH2* + O*": 3, "cyclo[C(CH3)CH2C(O)CH]*": 1}, "formation_energy_eV": {"reaction": "5 CH4(g) + H2O(g) → CH3CCHC(CH2)O* + 8 H2(g)", "rev-vdW-DF2": 3.26, "r²SCAN+rVV10": 3.78, "optB88-vdW": 3.12, "RPBE": 5.15, "range": "2.03 eV, 53% of their mean size (0.66 eV without RPBE)", "signs": "agree"}, "in_rev-vdW-DF2": {"bonded": "C to 1 Al (×2); O to 2 Al; C to 3 Al", "bonds_to_the_slab_Å": {"C1–Al(s)": [2.16], "O5–Al(s)": [1.97, 2.08], "C6–Al(s)": [2.16], "C8–Al(s)": [2.15, 2.21, 2.32]}, "own_bonds_Å": {"C1–C4": 1.45, "C4–O5": 1.35, "C4–C6": 1.42, "C6–C8": 1.53, "C8–C9": 1.55}, "bader_charge_e": -3.13, "bader_charges_e": {"C1": -0.5, "C4": 0.52, "O5": -1.4, "C6": -0.42, "C8": -1.34, "C9": -0.01}, "work_function_eV": {"clean": 3.87, "with_it": 3.64}, "largest_move_of_a_slab_atom_Å": 0.38, "wavenumbers_cm-1": "123 142 173 207 213 234 289 314 344 399 448 525 625 655 699 734 843 892 916 966 992 1026 1059 1169 1277 1355 1365 1400 1428 1438 2845 2914 2950 2958 2983 3056", "poses_and_their_eV_above_it_on_the_structures_mesh": [["C to 1 Al (×2); O to 2 Al; C to 3 Al", 0.0], ["C to 1 Al (×2); O to 1 Al; C to 2 Al", 0.11], ["C to 1 Al (×2); O to 2 Al; C to 4 Al", 0.23], ["C to 1 Al (×2); O to 1 Al; C to 2 Al", 0.24], ["C to 1 Al (×3); O to 2 Al", 0.34]], "structure_Å": "C1 0.00 0.00 2.24; H2 -0.39 -0.92 2.69; H3 0.87 0.39 2.78; C4 -1.02 0.98 1.96; O5 -2.20 0.50 1.49; C6 -0.78 2.37 1.77; H7 0.02 2.79 2.40; C8 -1.86 3.35 1.28; C9 -2.64 3.89 2.51; H10 -3.20 3.08 3.02; H11 -3.38 4.68 2.28; H12 -1.94 4.33 3.25; Al(s) 0.61 -0.45 0.22; Al(s) -2.21 -1.04 0.10; Al(s) -2.75 1.74 0.07; Al(s) 0.18 2.15 -0.16; Al(s) -3.50 4.29 -0.06; Al(s) -0.89 4.81 0.04"}, "run_times": ["a search for a fragment's poses with the learned potential PET-MAD (102 atoms): 1,013 s on 16 vCPUs (Intel Xeon).", "relaxations with a learned potential, and not DFT (102 atoms): 30 s on one shared H100.", "rev-vdW-DF2 relaxation of a slab, 6 runs (90 to 102 atoms): 31 to 286 s each on 16 vCPUs (AMD EPYC, Intel Xeon).", "rev-vdW-DF2 single point on a slab, with a search for lower electronic states, 3 runs (90 to 102 atoms): 43 to 650 s each on 16 vCPUs (AMD EPYC, Intel Xeon).", "r²SCAN+rVV10 single point on a slab, with a search for lower electronic states, 2 runs (90 to 102 atoms): 135 to 477 s each on 16 vCPUs (AMD EPYC, Intel Xeon).", "optB88-vdW single point on a slab, with a search for lower electronic states, 2 runs (90 to 102 atoms): 32 to 174 s each on 16 vCPUs (AMD EPYC, Intel Xeon).", "RPBE single point on a slab, with a search for lower electronic states, 2 runs (90 to 102 atoms): 42 to 84 s each on 16 vCPUs (AMD EPYC, Intel Xeon).", "rev-vdW-DF2 force constants of an adsorbate by finite differences in the DFT code, 2 runs (102 atoms): 688 to 1,027 s each on 16 vCPUs (AMD EPYC, Intel Xeon)."]}